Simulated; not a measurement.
{"formula": "Cs2NaTlBi2", "space_group": "Ibam", "property": "relaxed structure and formation energy", "method": {"name": "r²SCAN+rVV10", "program": "our DFT code"}, "notes": ["A learned potential took the relaxation's first steps, and DFT finished it. No distortion of lower symmetry was looked for, except any that an order of spins or orbitals brings, so the crystal may be unstable against one.", "The hull is built from a list of measured and predicted phases of these elements, in the same method. Most of those were relaxed by a learned potential and then loosely by DFT, which in a few left the potential's cell as it was.", "Without spin–orbit coupling, which lowers free atoms of Tl, Pb, Bi and Po, the cohesive energy is too high.", "The formation energy is relative to bcc Cs, bcc Na, hcp Tl and rhombohedral Bi.", "Our list of phases has no other structure of this formula, so none was compared.", "Without spin–orbit coupling, the gap in r²SCAN+rVV10 of a compound of Pb, Bi or Po can be far wider than the real one, as it is in PbTe and Bi₂Te₃.", "With spin–orbit coupling a gap in r²SCAN+rVV10 is usually too narrow, so it needn't be nearer the real one than the gap without."], "caution": "Some of these results are doubtful; see the notes after them.", "structure": {"cell": {"a": 7.546, "b": 17.403, "c": 7.553}, "sites": [["Cs", "8j", 0.2426, 0.1682, 0], ["Na", "4a", 0, 0, 0.25], ["Tl", "4b", 0.5, 0, 0.25], ["Bi", "8j", 0.2272, 0.4018, 0]], "relaxed_in": "r²SCAN+rVV10", "before_relaxation": {"source": "a calculated one from the Alexandria database", "space_group": "Ibam", "cell": {"a": 7.658, "b": 17.907, "c": 7.693}, "sites": [["Cs", "8j", 0.2442, 0.1677, 0], ["Na", "4a", 0, 0, 0.25], ["Tl", "4b", 0.5, 0, 0.25], ["Bi", "8j", 0.2271, 0.4021, 0]]}}, "values": {"formation_energy_eV_per_atom": -0.475, "energy_above_hull_meV_per_atom": 0, "cohesive_energy_eV_per_atom": 2.16, "band_gap_eV": 0.23, "gap_is_direct": false, "least_direct_gap_eV": 0.32, "density_g_per_cm3": 6.1, "volume_Å3_per_atom": 41.33, "magnetic_order": "none", "formation_energy_with_spin_orbit_eV_per_atom": -0.493, "band_gap_with_spin_orbit_eV": 0.0, "states_at_fermi_level_with_spin_orbit_per_eV_per_atom": 0.16, "dimensions_of_bonding": 3, "is_polar": false, "nearest_neighbours_Å": {"Tl–Bi": 3.07, "Na–Bi": 3.27, "Cs–Bi": 3.85}, "neighbours": {"Cs": "5 Bi at 3.85 to 4.08 Å, 2 Na at 3.93 Å, 2 Tl at 3.99 Å and 4 Cs at 4.73 Å [1 more Bi at 4.64 Å]", "Na": "4 Bi at 3.27 Å, 2 Tl at 3.77 Å, 2 Na at 3.78 Å and 4 Cs at 3.93 Å", "Tl": "4 Bi at 3.07 Å, 2 Na at 3.77 Å, 2 Tl at 3.78 Å and 4 Cs at 3.99 Å", "Bi": "2 Tl at 3.07 Å, 2 Na at 3.27 Å and 5 Cs at 3.85 to 4.08 Å [1 more Cs at 4.64 Å]"}, "lowest_mixture_of_other_formulas": [{"formula": "CsTlBi", "space_group": "P4/nmm", "share_of_atoms": 0.333, "formation_energy_eV_per_atom": -0.392, "structure_is_from": "Alexandria"}, {"formula": "CsBi", "space_group": "P2_1/c", "share_of_atoms": 0.222, "formation_energy_eV_per_atom": -0.541, "structure_is_from": "the Materials Project"}, {"formula": "Na3Bi", "space_group": "P6_3/mmc", "share_of_atoms": 0.222, "formation_energy_eV_per_atom": -0.495, "structure_is_from": "the Materials Project"}, {"formula": "Cs2TlBi", "space_group": "Pbcm", "share_of_atoms": 0.222, "formation_energy_eV_per_atom": -0.457, "structure_is_by_analogy": true}], "energy_above_that_mixture_meV_per_atom": -13}, "notes_on_the_results": {"notes": ["The values with spin–orbit coupling rest on a further run, with no atom moved. All the others leave it out. In our tests on six compounds, our DFT code and VASP differed by 0.01 eV per atom on average in the coupling's effect on the formation energy. The states at the Fermi level that it has with the coupling are averaged over about 0.1 eV. The states at the Fermi level with the coupling are only rough, and may be far too few, since their tetrahedra aren't corrected for the bands' curvature. The states vary steeply with energy near the Fermi level, so their average can be far from the density at that level itself.", "With a gap as narrow as this crystal's, r²SCAN+rVV10 can put the wrong valley lowest, as it does in Ge.", "The relaxed crystal is itself among the listed phases, one from Alexandria.", "No moments survive from a start with parallel spins.", "The band gap is indirect, from the zone-boundary point k = (0, 1, 0) to Γ. The least direct gap lies at the zone-boundary point k = (0, 1, 0). Here k is in the reciprocal axes of the conventional cell.", "With spin–orbit coupling any gap is at most 0.03 eV."], "on_the_method": {"known_error": "On compounds with a large volume per atom in our tests, it missed measured formation enthalpies by 0.06 eV per atom and volumes by 1.7% on average. Its competing phases and elements may have used any of our builds. Put on one zero, their energies agreed within 0.13 meV per atom in nine of ten, but about one magnetic run in fifty ended in another state."}}, "run_times": {"relaxation_and_ground_state": ["The learned potential PET-MAD, first guess at the structure, which DFT may not use (12 atoms): 10 s on 4 vCPUs (AMD EPYC).", "Our DFT code, r²SCAN+rVV10 single point, 4 runs (12 atoms): from 13 s (32 k-points, light settings) to 27 s (3×3×3 k-mesh, spin-polarised) on 4 vCPUs (Intel Xeon), summing to 82 s.", "Our DFT code, r²SCAN+rVV10 relaxation, 2 runs (12 atoms): 12 s (75 k-points, 2 steps) and 22 s (36 k-points, 6 steps) on 16 vCPUs (Intel Xeon).", "Our DFT code, r²SCAN+rVV10 single point with band energies, 2 runs (12 atoms, 48 k-points): 6 s (bands at 17 k-points) and 27 s (bands at 77 k-points) on 16 vCPUs.", "Our DFT code, r²SCAN+rVV10+SOC single point with band energies (12 atoms, 32 k-points, bands at 11 k-points): 21 s on 16 vCPUs (Intel Xeon).", "Our DFT code, r²SCAN+rVV10+SOC single point with density of states (12 atoms, 48 k-points, 384-point k-mesh for the density of states): 5.4 min on 16 vCPUs (Intel Xeon).", "Together these used 1.9 vCPU-hours."]}}